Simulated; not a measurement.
{"material": "amorphous SiO₂/largely crystalline HfO₂ with an oxide layer of 75% In and 25% V", "family": "dipole layers between amorphous silica and largely crystalline hafnia", "design": {"dopant": "In", "codopant": "V", "share": 25}, "added_cations_1e14_per_cm2": {"In": 5.44, "V": 1.81}, "method": "Learned potentials made this structure. NEP89 quenched the two films, and PET-MAD relaxed them, and then, with every mass set to 25 u, melted the middle of the stack at 5000 K, held it at 3200 K for 4.5 ps, cooled it to 1400 K in 9 ps and then to 100 K, and relaxed it. r²SCAN at 500 eV (PAW, Γ point, dipole correction) then relaxed it for up to 12 steps, towards 0.12 eV/Å. Atoms tagged 0 stayed where the potentials put them, and those tagged 2 moved as one body. The undoped stacks' and crystalline oxides' values were calculated beforehand in the DFT code, with the same PAW files. A threshold shift is the vacuum step of a blank, which is the same stack with a layer of HfO₂, less this stack's.", "check_against_measurements": "This method missed its check: for six elements, differences between mean shifts were 0.32 V off, where 0.25 was allowed and predicting no change gives 0.44. That supports a large change's direction, and not its size. The other quantities are unchecked. No measured shift was compared for In. No measured shift was compared for V.", "limits": "There is no silicon channel, gate metal or fixed charge, and the layer was put at the interface by hand. The potentials have no explicit long-range electrostatics. PET-MAD's energies favour large dipoles more than r²SCAN's do, so it probably exaggerates differences between layers. The slab's free faces can set its gap. The melt's height is fixed by an assumed volume for each oxide, which the added thickness mostly repeats.", "note": "This is one small glass. Its step scatters from glass to glass by 0.6 to 1.2 V, depending on the layer, so only the mean of many is a prediction. A state's shares are as the DFT code divides it among the atoms, and another division would give other shares.", "zero_of_the_shifts": "The blank only adds HfO₂ to HfO₂, which should shift nothing, yet its vacuum step lies 0.26 ± 0.05 V from that of the stack with no layer, for an unknown cause. So the zero of these shifts is unsure by about that much, and those from the blank were mostly more negative than the measured ones. This layer's mean shift is negative from the blank and positive from the stack with no layer, so the calculation doesn't show which way it moves a threshold.", "threshold_shift_of_all_cells_V": {"mean": -0.093, "standard_error": 0.066, "cells": 123, "mean_from_the_stack_with_no_layer": 0.174}, "r2SCAN": {"vacuum_step_hafnia_less_silica_eV": -0.225, "slab_gap_eV": 2.311, "highest_filled_state_shares": {"Si": 0.0, "O": 0.95, "Hf": 0.05, "V": 0.0, "In": 0.0}, "lowest_empty_state_shares": {"Si": 0.0, "O": 0.28, "Hf": 0.03, "V": 0.67, "In": 0.01}, "threshold_shift_V": -0.171, "largest_force_left_eV_per_angstrom": 0.118, "dopants": {"In": {"effective_coordination_number": 4.78, "oxygen_bond_angstrom": 2.127, "share_of_its_oxygens_on_Si": 0.48, "share_of_its_oxygens_on_Hf": 0.52}, "V": {"effective_coordination_number": 4.13, "oxygen_bond_angstrom": 1.745, "share_of_its_oxygens_on_Si": 0.0, "share_of_its_oxygens_on_Hf": 0.56}}, "Si_O_Si_bridges": 42, "oxygens_on_one_Si": 12, "O_O_bonds": 0}, "structure_from_the_learned_potentials": {"cell_angstrom": [10.5, 10.5, 30.0], "elements": "Si O O Si Si Si Si O O Si Si O Si O O O O O O Si O O Si O O O O Si O Si O Si O O O O O O Si O O O Si O Si O Si Si O Si O Si Si O O Si O O O O O O O Si O Si O O O O O O O O O O Hf O O O O O O Hf Hf O Hf Hf Hf Hf O Hf O O Hf Hf Hf O O O O O O Hf Hf O O O O O O O Hf O O Hf O O O O O Hf O Hf O O O O O O O Hf O Hf O Hf Hf O O O Hf O Hf Hf V In O In In O In In O O O O O V O O O O O In O O", "tags": "1110011111001010100011011001101010001010101110000111001010011011011101011112112112111111121112112111212211211121221112212111221212211211211122111111111111111111111111", "positions_angstrom": [[9.478, 1.092, 13.113], [4.357, 4.967, 10.407], [4.201, 7.51, 10.547], [3.596, 3.694, 6.513], [5.059, 10.08, 8.333], [7.984, 6.107, 13.236], [1.711, 1.866, 14.213], [0.765, 8.517, 11.363], [8.103, 9.442, 15.812], [3.394, 6.183, 10.863], [6.963, 6.134, 8.1], [6.933, 4.547, 8.391], [9.973, 9.382, 10.924], [4.485, 0.013, 5.122], [5.631, 10.402, 15.09], [4.47, 0.942, 7.637], [1.234, 5.948, 14.604], [0.477, 1.61, 7.78], [4.698, 9.013, 7.185], [1.615, 8.083, 6.972], [2.773, 6.225, 12.385], [2.04, 6.093, 9.994], [4.222, 6.594, 6.466], [10.144, 5.826, 9.23], [8.34, 3.729, 10.469], [10.227, 4.294, 7.122], [6.672, 10.283, 8.499], [4.655, 8.962, 11.106], [2.467, 1.502, 12.848], [5.058, 1.201, 6.12], [9.767, 2.369, 12.184], [3.952, 9.093, 5.721], [10.11, 10.39, 9.647], [4.401, 7.62, 5.185], [2.312, 8.982, 5.763], [0.42, 6.954, 6.899], [0.244, 4.617, 11.37], [8.428, 6.353, 7.398], [4.377, 3.525, 9.643], [5.656, 6.439, 7.208], [3.951, 9.197, 12.528], [4.059, 3.789, 8.06], [3.769, 2.256, 12.125], [5.059, 1.285, 12.202], [7.297, 3.297, 9.311], [4.502, 2.638, 5.669], [7.608, 0.792, 7.6], [0.862, 3.185, 7.597], [8.03, 2.126, 8.472], [7.287, 7.754, 10.79], [4.107, 3.568, 12.992], [0.861, 5.03, 9.916], [9.959, 5.845, 7.638], [2.048, 3.235, 6.497], [8.764, 8.344, 10.636], [10.395, 0.1, 8.034], [6.86, 7.064, 9.405], [1.39, 3.783, 9.024], [3.802, 5.15, 5.864], [4.378, 9.904, 9.789], [3.414, 2.564, 10.554], [8.996, 0.065, 7.171], [0.686, 3.044, 17.13], [2.162, 0.12, 16.64], [0.916, 9.347, 7.773], [9.343, 3.837, 11.714], [5.848, 2.835, 9.844], [6.281, 8.924, 11.266], [6.688, 1.162, 6.284], [9.539, 10.271, 12.229], [2.917, 7.122, 7.381], [7.181, 6.599, 11.939], [3.631, 0.158, 20.724], [8.962, 2.292, 20.112], [8.874, 9.363, 20.54], [6.821, 0.184, 24.878], [6.751, 10.473, 16.895], [3.08, 0.014, 17.961], [8.751, 5.96, 23.237], [5.515, 9.87, 18.705], [2.427, 1.338, 15.582], [10.015, 3.92, 22.496], [3.523, 7.034, 14.991], [10.158, 9.648, 18.914], [9.415, 6.231, 18.508], [9.195, 3.432, 15.31], [4.269, 1.252, 19.128], [6.551, 6.243, 19.998], [0.031, 2.183, 21.262], [5.348, 5.76, 23.747], [6.088, 4.196, 17.463], [5.644, 2.296, 21.934], [10.159, 7.996, 17.543], [3.661, 9.352, 23.705], [7.034, 10.0, 20.179], [10.348, 5.799, 21.892], [7.687, 7.538, 22.531], [0.564, 0.144, 17.142], [8.787, 4.348, 18.121], [4.17, 2.686, 20.615], [6.733, 4.762, 24.721], [2.688, 7.874, 18.012], [0.453, 7.461, 23.001], [5.581, 9.803, 23.687], [2.213, 6.942, 19.79], [6.541, 8.23, 20.913], [7.495, 2.627, 22.788], [6.264, 6.05, 22.031], [6.276, 1.506, 19.904], [3.278, 7.698, 21.212], [2.073, 2.423, 22.622], [0.607, 8.261, 20.157], [2.825, 0.495, 22.45], [6.146, 7.831, 23.857], [5.937, 3.033, 15.194], [0.321, 4.492, 15.748], [1.447, 3.147, 20.191], [6.466, 0.216, 22.07], [4.707, 4.047, 22.724], [4.919, 7.227, 19.038], [3.594, 6.492, 24.249], [2.927, 3.945, 21.626], [7.557, 6.82, 18.379], [9.197, 7.873, 15.553], [8.629, 9.218, 23.148], [9.973, 0.752, 22.592], [0.212, 1.107, 14.276], [8.986, 2.347, 24.827], [9.335, 5.954, 16.264], [1.922, 5.586, 22.215], [4.541, 1.238, 23.274], [1.94, 3.987, 18.469], [3.5, 2.852, 18.048], [8.263, 0.876, 23.708], [1.379, 5.633, 17.248], [10.32, 9.306, 21.957], [8.387, 4.003, 23.922], [8.667, 6.472, 20.705], [0.521, 0.386, 20.297], [6.603, 4.247, 20.106], [2.544, 7.619, 23.005], [1.54, 9.55, 22.753], [7.575, 2.981, 18.942], [1.887, 7.377, 16.076], [4.922, 3.226, 16.631], [3.204, 5.022, 14.064], [7.136, 6.056, 14.614], [4.35, 8.914, 14.494], [0.86, 7.264, 12.933], [5.236, 8.376, 16.673], [6.167, 1.455, 13.83], [7.6, 4.557, 15.996], [0.482, 5.669, 19.814], [8.616, 4.644, 12.906], [3.114, 5.136, 19.737], [7.857, 1.73, 17.123], [1.458, 3.448, 14.356], [4.432, 8.5, 18.091], [0.496, 8.34, 14.91], [8.168, 1.205, 14.002], [5.333, 1.522, 17.263], [3.72, 4.257, 15.981], [8.158, 10.06, 18.398], [9.718, 1.608, 16.267], [2.638, 9.326, 15.778], [9.22, 7.14, 13.542]]}, "structure_after_r2SCAN": {"cell_angstrom": [10.5, 10.5, 30.0], "elements": "Si O O Si Si Si Si O O Si Si O Si O O O O O O Si O O Si O O O O Si O Si O Si O O O O O O Si O O O Si O Si O Si Si O Si O Si Si O O Si O O O O O O O Si O Si O O O O O O O O O O Hf O O O O O O Hf Hf O Hf Hf Hf Hf O Hf O O Hf Hf Hf O O O O O O Hf Hf O O O O O O O Hf O O Hf O O O O O Hf O Hf O O O O O O O Hf O Hf O Hf Hf O O O Hf O Hf Hf V In O In In O In In O O O O O V O O O O O In O O", "tags": "1110011111001010100011011001101010001010101110000111001010011011011101011112112112111111121112112111212211211121221112212111221212211211211122111111111111111111111111", "positions_angstrom": [[9.626, 1.059, 13.029], [4.479, 4.976, 10.349], [4.247, 7.52, 10.472], [3.596, 3.694, 6.513], [5.059, 10.08, 8.333], [8.239, 6.092, 13.2], [1.934, 1.8, 14.079], [0.885, 8.494, 11.232], [8.459, 9.353, 15.592], [3.494, 6.167, 10.793], [6.963, 6.134, 8.1], [6.933, 4.547, 8.391], [10.067, 9.342, 10.878], [4.485, 0.013, 5.122], [5.918, 10.282, 15.002], [4.47, 0.942, 7.637], [1.538, 5.882, 14.607], [0.477, 1.61, 7.78], [4.698, 9.013, 7.185], [1.615, 8.083, 6.972], [2.947, 6.149, 12.336], [2.11, 6.064, 9.977], [4.222, 6.594, 6.466], [10.188, 5.848, 9.224], [8.41, 3.753, 10.422], [10.227, 4.294, 7.122], [6.672, 10.283, 8.499], [4.705, 8.952, 11.085], [2.663, 1.437, 12.714], [5.058, 1.201, 6.12], [9.863, 2.318, 12.058], [3.952, 9.093, 5.721], [10.126, 10.402, 9.637], [4.401, 7.62, 5.185], [2.312, 8.982, 5.763], [0.42, 6.954, 6.899], [0.293, 4.629, 11.365], [8.428, 6.353, 7.398], [4.452, 3.523, 9.615], [5.656, 6.439, 7.208], [4.01, 9.132, 12.521], [4.059, 3.789, 8.06], [3.979, 2.194, 12.065], [5.261, 1.209, 12.147], [7.339, 3.308, 9.305], [4.502, 2.638, 5.669], [7.608, 0.792, 7.6], [0.862, 3.185, 7.597], [8.03, 2.126, 8.472], [7.365, 7.738, 10.796], [4.369, 3.476, 12.976], [0.898, 5.041, 9.912], [9.959, 5.845, 7.638], [2.048, 3.235, 6.497], [8.832, 8.331, 10.596], [10.395, 0.1, 8.034], [6.895, 7.023, 9.435], [1.39, 3.783, 9.024], [3.802, 5.15, 5.864], [4.399, 9.918, 9.796], [3.515, 2.569, 10.54], [8.996, 0.065, 7.171], [1.063, 2.91, 17.009], [2.407, 0.091, 16.545], [0.916, 9.347, 7.773], [9.414, 3.803, 11.674], [5.906, 2.821, 9.842], [6.33, 8.891, 11.245], [6.688, 1.162, 6.284], [9.664, 10.203, 12.206], [2.917, 7.122, 7.381], [7.319, 6.635, 12.003], [4.233, -0.147, 20.599], [9.621, 1.906, 19.86], [9.332, 9.292, 20.389], [7.302, -0.242, 24.718], [7.136, 10.349, 16.741], [3.163, 0.177, 17.934], [9.232, 5.535, 23.077], [5.862, 9.528, 18.427], [2.672, 1.229, 15.408], [10.496, 3.494, 22.336], [3.781, 6.96, 14.901], [10.551, 9.505, 18.737], [10.013, 6.15, 18.44], [9.488, 3.429, 15.266], [4.676, 1.004, 18.941], [7.134, 5.819, 19.823], [0.591, 1.77, 21.158], [5.83, 5.335, 23.587], [6.46, 4.155, 17.508], [6.131, 1.862, 21.748], [10.687, 7.925, 17.286], [4.143, 8.926, 23.545], [7.437, 9.617, 19.984], [10.84, 5.369, 21.77], [8.169, 7.113, 22.371], [0.791, 0.072, 16.968], [9.192, 4.238, 18.117], [4.702, 2.405, 20.409], [7.215, 4.336, 24.561], [3.282, 7.665, 17.888], [0.935, 7.036, 22.841], [6.062, 9.377, 23.527], [2.646, 6.63, 19.578], [7.074, 7.82, 20.723], [7.976, 2.201, 22.628], [6.716, 5.666, 21.844], [6.798, 1.14, 19.744], [3.654, 7.388, 21.011], [2.554, 1.998, 22.462], [0.866, 7.829, 19.777], [3.307, 0.07, 22.29], [6.628, 7.406, 23.697], [6.278, 3.01, 15.199], [0.656, 4.411, 15.71], [1.981, 2.737, 20.043], [6.948, -0.21, 21.91], [5.188, 3.622, 22.564], [5.506, 6.684, 18.818], [4.076, 6.066, 24.089], [3.434, 3.55, 21.484], [8.145, 6.714, 18.3], [9.491, 7.751, 15.389], [9.111, 8.792, 22.988], [10.455, 0.326, 22.432], [0.42, 1.085, 14.122], [9.467, 1.922, 24.667], [9.746, 5.881, 16.238], [2.403, 5.161, 22.055], [5.023, 0.812, 23.114], [2.296, 3.756, 18.396], [3.954, 2.74, 17.937], [8.744, 0.451, 23.548], [1.684, 5.559, 17.29], [10.795, 8.892, 21.772], [8.869, 3.578, 23.762], [9.2, 6.17, 20.606], [1.124, -0.044, 20.218], [7.184, 3.828, 20.118], [3.026, 7.194, 22.845], [2.021, 9.125, 22.593], [8.152, 2.673, 18.87], [2.125, 7.331, 16.029], [5.274, 3.208, 16.647], [3.485, 4.972, 14.034], [7.613, 6.206, 14.699], [4.618, 8.809, 14.443], [1.18, 7.302, 12.846], [5.749, 7.918, 16.412], [6.329, 1.462, 13.813], [7.96, 4.604, 16.075], [0.969, 5.241, 19.721], [8.636, 4.548, 12.876], [3.555, 4.857, 19.607], [8.242, 1.567, 17.039], [1.732, 3.384, 14.259], [5.059, 7.98, 17.884], [0.808, 8.289, 14.736], [8.356, 1.209, 13.968], [5.734, 1.39, 17.161], [4.081, 4.238, 15.963], [8.52, 9.778, 18.198], [10.028, 1.554, 16.093], [2.954, 9.244, 15.809], [9.575, 7.017, 13.369]]}, "run_times": ["melt and quench of 2 cells with the learned potential PET-MAD, 64 runs (166 atoms): 2,128 to 5,548 s each on 4 vCPUs (AMD EPYC, Intel Xeon).", "r²SCAN relaxation, 127 runs (166 atoms): 118 to 1,987 s each on 16 vCPUs (AMD EPYC, Intel Xeon).", "HSE06 single point, 4 runs (166 atoms): 522 to 996 s each on 16 vCPUs (AMD EPYC, Intel Xeon)."]}